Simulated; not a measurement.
{"formula": "Ba2InGa2Sb4", "space_group": "C2/m", "property": "electric field gradients and quadrupole couplings", "method": {"name": "r²SCAN+rVV10", "program": "dft", "known_error": "In our tests on 74 crystals, 83 quadrupole couplings of various elements lay typically 10% from the measured ones, and within 25% four times in five, though small ones can be far off."}, "notes": ["The gradients are for atoms at rest. Vzz is the tensor's principal value of largest size. A coupling is the size of eQVzz/h, for the isotope's tabulated quadrupole moment Q (Stone, IAEA, INDC(NDS)-0833, 2021). A site's number counts its element's sites in the structure's order.", "Spin–orbit coupling is left out, which can move the gradients at and beside In and Sb. In our tests it moved some heavy elements' by next to nothing, and Bi's in Bi₂Se₃ by over half."], "caution": "Some of these results are doubtful; see the notes after them.", "structure": {"cell": {"a": 16.982, "b": 4.987, "c": 7.067, "beta": 112.79}, "sites": [["Ba", "4i", 0.1394, 0, 0.5919], ["In", "2a", 0, 0, 0], ["Ga", "4i", 0.3333, 0, 0.0217], ["Sb", "4i", 0.2002, 0, 0.167], ["Sb", "4i", 0.5, 0, 0.278]], "relaxed_in": "r²SCAN+rVV10", "starting_structure": "a calculated one from the Alexandria database"}, "values": {"sites": {"Ba": {"Vzz_1e21_V_per_m2": -1.68, "asymmetry": 0.68, "isotope": "137Ba", "quadrupole_coupling_size_MHz": 9.58, "highest_NQR_line_MHz": 5.15}, "In": {"Vzz_1e21_V_per_m2": 3.58, "asymmetry": 0.1, "isotope": "115In", "quadrupole_coupling_size_MHz": 66.9, "highest_NQR_line_MHz": 11.1}, "Ga": {"Vzz_1e21_V_per_m2": -2.81, "asymmetry": 0.96, "isotope": "69Ga", "quadrupole_coupling_size_MHz": 11.6, "highest_NQR_line_MHz": 6.63}, "Sb1": {"Vzz_1e21_V_per_m2": -19.2, "asymmetry": 0.59, "Vzz_axis": "at 64° to its shortest bond (to Ga)", "isotope": "121Sb", "quadrupole_coupling_size_MHz": 252, "highest_NQR_line_MHz": 71.3}, "Sb2": {"Vzz_1e21_V_per_m2": 22.8, "asymmetry": 0.34, "Vzz_axis": "along c", "isotope": "121Sb", "quadrupole_coupling_size_MHz": 299, "highest_NQR_line_MHz": 87.8}}}, "ground_state": {"method": "r²SCAN+rVV10", "program": "dft", "energy_above_hull_meV_per_atom": 55, "magnetic_order": "none"}, "notes_on_the_results": {"notes": ["By Löwdin's projections, Sb1's p orbital along the axis of Vzz holds 1.33 electrons, and the two across it 1.09 each on average; Sb2's p orbital along the axis of Vzz holds 1.02 electrons, and the two across it 1.21 each on average. These counts move charge from anions to cations, so they compare only between sites with like neighbours, and to about 0.03 electron. In our tests such counts followed large changes of a gradient, but not always those of about 10%.", "At Ba, In and Ga, a coarser mesh of k-points may change the gradient by up to a quarter, or by 0.04 × 10²¹ V/m² where it is small.", "Where the asymmetry is near 1, Vzz's sign and axis say little."]}, "run_times": {"this_property": ["r²SCAN+rVV10 single point with electric field gradients, 2 runs (9 atoms): 29 s (800 k-points) and 43 s (1,536 k-points) on 16 vCPUs (AMD EPYC).", "r²SCAN+rVV10 single point (9 atoms, 320 k-points): 20 s on 16 vCPUs (AMD EPYC).", "Together these used 25 vCPU-minutes."]}}